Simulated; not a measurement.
{"formula": "LaTiGe", "space_group": "P4/nmm", "property": "magnetic moments under pressure", "method": {"name": "r²SCAN, from cells of slightly less and more volume with the shape and atoms relaxed, at 0 K", "program": "dft", "known_error": "In our tests of r²SCAN on three strongly magnetic metals, the net moment's fall with pressure was within 12% of the measured one in two of them, but three times too small in YFe₂, and in 29 crystals whose d ln m/d ln V was 1 or more, another meta-GGA found no magnetic order in half, and typically differed by a factor of two in the rest."}, "notes": ["Those differ slightly, which adds to the error of any difference between the runs, and can by itself fail a check.", "The remaining notes are on the crystal's structure and ground state.", "r²SCAN can give a metal moments that are too large, or that the real one lacks, and can choose the wrong order."], "caution": "The crystal's structure or ground state is in some doubt; see the notes after the results.", "values": {"log_moment_slope_with_log_volume": 0.28, "hydrostatic_bulk_modulus_GPa": 63.3}, "structure": {"origin_choice": 2, "cell": {"a": 4.154, "c": 8.293}, "sites": [["La", "2c", 0.25, 0.25, 0.3486], ["Ti", "2a", 0.75, 0.25, 0], ["Ge", "2c", 0.25, 0.25, 0.7882]], "relaxed_in": "r²SCAN", "starting_structure": "a calculated one from the Materials Project"}, "ground_state": {"method": "r²SCAN", "program": "dft", "energy_above_hull_meV_per_atom": 6, "magnetic_order": "antiferromagnetic"}, "notes_on_the_results": {"notes": ["With 2% less and more volume (steps of 0.02 in ln V), and the shape and atoms relaxed, in the same magnetic order, the pressure changes by +1.33 and −1.20 GPa, which is a bulk modulus of 63.3 GPa. Each 1% of volume changes a by 0.26% and c by 0.49%.", "The integral of the spin density's size, which is 0.64 μB per atom, changes by −0.79% when squeezed and by +0.32% when stretched, so d ln m/d ln V is 0.28.", "The remaining notes are on the crystal's structure and ground state.", "In its magnetic order, a distortion shifts atoms by up to 0.04 Å, which is averaged out in the structure that is given."]}, "run_times": {"this_property": ["r²SCAN relaxation in a fixed cell, 8 runs (24 atoms, 144 k-points, spin-polarised): from 46 s (1 step) to 2.8 min (6 steps) on 16 vCPUs (AMD EPYC), summing to 13 min.", "r²SCAN relaxation in a fixed cell, 2 runs (24 atoms, 144 k-points, spin-polarised, 3 steps): 5.8 to 7.7 min each on 32 vCPUs (AMD EPYC).", "Together these used 11 vCPU-hours."]}}